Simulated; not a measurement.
{"formula": "PdPtZn6", "space_group": "Fmmm", "property": "Bader charges", "method": {"name": "r²SCAN, with Bader's analysis of the density", "program": "our DFT code", "known_error": "In our tests on over 100 crystals, our DFT code's and VASP's mean charges of an element differed by 0.01 e in the median, and by about 0.3 e at most, in perchlorates, where our DFT code's match a calculation with all the electrons."}, "notes": ["Sites are numbered by element in the order of the structure's list, and are given only where an element's atoms differ by 0.05 e or more.", "A Bader charge is not an oxidation state: in a salt it's usually smaller, and in an alloy it also counts how the atoms share the space.", "Our own script averages the atoms' charges, and gives any maximum of the density on a bond between two like atoms of a non-metal or metalloid to those atoms.", "Electrons between the atoms, as in an electride, count as an atom's unless the density has a maximum there.", "The values leave out spin–orbit coupling."], "caution": "The crystal's structure or ground state is in some doubt; see the notes after the results.", "structure": {"cell": {"a": 5.706, "b": 7.345, "c": 10.767}, "sites": [["Pd", "4a", 0, 0, 0], ["Pt", "4b", 0, 0, 0.5], ["Zn", "8i", 0, 0, 0.2512], ["Zn", "16j", 0.25, 0.25, 0.1231]], "relaxed_in": "r²SCAN", "starting_structure": "a calculated one from the Alexandria database"}, "values": {"mean_charges_e": {"Pd": -0.5, "Pt": -0.97, "Zn": 0.25}, "charges_of_unlike_sites_e": {"Zn1": 0.17, "Zn2": 0.29}, "mean_basin_volumes_Å3": {"Pd": 16.8, "Pt": 19.7, "Zn": 12.7}}, "ground_state": {"method": "r²SCAN", "program": "our DFT code", "energy_above_hull_meV_per_atom": 78, "magnetic_order": "none"}, "notes_on_the_results": {"notes": ["The remaining notes are on the crystal's structure and ground state.", "Another structure of this formula, one from Alexandria in space group P4/mmm, lies 46 meV per atom below the crystal."]}, "run_times": {"this_property": ["Our DFT code, r²SCAN single point with Bader charges (8 atoms, 972 k-points): 62 s on 4 vCPUs (Intel Xeon)."]}}